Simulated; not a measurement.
{"formula": "BaGa2SnSe6", "space_group": "C2/c", "property": "refractive index and optical absorption", "method": {"name": "r²SCAN+rVV10 by independent particles, moved to HSE06's gap, without excitons, local fields, phonons or spin–orbit coupling", "program": "dft", "known_error": "In our tests on 54 crystals with direct gaps over 1.2 eV, it missed the refractive index measured below the gap by 3% on average, while Abbe numbers were about a quarter too high, and absorption near the edge was often only half the measured."}, "notes": ["The onsets share the error of HSE06's gap. In our tests on 150 semiconductors to which it gave 1 to 4 eV, HSE06 missed the measured gap by 0.3 eV on average, and was up to about 1 eV too narrow in ionic ones."], "caution": "Some of these results are doubtful; see the notes after them.", "values": {"refractive_index_at_long_wavelengths": 2.61, "electronic_permittivity": 6.83, "refractive_index_at_589_nm": 2.9, "refractive_index_at_589_nm_by_polarisation": {"along b": 2.7, "along c": 2.9, "perpendicular to the bc plane": 3.1}, "birefringence_at_long_wavelengths": 0.234, "birefringence_at_589_nm": 0.397, "abbe_number": null, "onset_of_direct_absorption_at_1_per_μm_eV": 1.59, "onset_above_band_gap_eV": 0.06, "onset_of_direct_absorption_at_10_per_μm_eV": 2.39, "direct_absorption_at_589_nm_per_μm": 3.8, "efficiency_of_an_ideal_solar_cell_0.5_μm_thick_by_direct_absorption_percent": 29.0}, "structure": {"cell": {"a": 13.845, "b": 12.475, "c": 7.22, "beta": 113.2}, "sites": [["Ba", "4e", 0, 0.1745, 0.25], ["Ga", "8f", 0.2157, 0.0868, 0.8129], ["Sn", "4e", 0, 0.6598, 0.25], ["Se", "8f", 0.1002, 0.4133, 0.1117], ["Se", "8f", 0.1313, 0.0348, 0.0278], ["Se", "8f", 0.1564, 0.2654, 0.6842]], "relaxed_in": "r²SCAN+rVV10", "starting_structure": "a calculated one from the Alexandria database"}, "ground_state": {"method": "r²SCAN+rVV10", "program": "dft", "energy_above_hull_meV_per_atom": 91, "magnetic_order": "none"}, "notes_on_the_results": {"notes": ["Every transition is moved up by 0.51 eV, which makes the least direct gap 1.53 eV, as in HSE06. That is also its band gap.", "The transition across r²SCAN+rVV10's least direct gap, at Γ, is weak: its Kane energy 2|p|²/m is 0.98 eV, as a mean over polarisations. The first transition at that point whose mean Kane energy is 1 eV or more lies 0.06 eV higher.", "Some polarisation reaches 1 per μm at 1.54 eV, and at 2.17 eV all of them do, a spread of 0.63 eV. The first polarisation lies at 44° from a and the last at 20° from c, 89° apart.", "Up to 9 eV, the mean ε₂, smoothed by 0.1 eV, has peaks of 2.9 at 2.6 eV, 8.0 at 4.5 eV and 8.5 at 5.7 eV.", "Light of 589 nm lies above the direct gap, so the index there is the real part of a complex one, which we haven't tested and which can change fast with the wavelength. The mean index rises by 0.0487 from 656 to 486 nm, for an Abbe number of 39.1, which doesn't count, since the crystal absorbs at or near those wavelengths.", "Sunlight (AM1.5G) offers 28.1 mA/cm² above the band gap of 1.53 eV, of which a film 500 nm thick on a mirror, with no reflection at its front, absorbs 25.6. With only the radiative loss of a perfect absorber with that gap, a film's efficiency would be 29.0%.", "Spin–orbit coupling, which is left out, narrows the least direct gap by 0.12 eV, and may move the onsets by as much.", "The remaining notes are on the crystal's structure and ground state.", "At its size, the gap in r²SCAN+rVV10 is typically 20 to 40% too narrow, by our tests, and can be under half the real one."]}, "run_times": {"this_property": ["HSE06 single point with band energies (20 atoms, 36 k-points, bands at 4 k-points): 55 s on 32 vCPUs (Intel Xeon).", "r²SCAN+rVV10 single point with independent-particle optics (20 atoms, 32 k-points, 16-point k-mesh for the optics, 258 bands, k·p interpolation between the k-points): 51 s on 16 vCPUs (Intel Xeon).", "r²SCAN+rVV10 single point with independent-particle optics (20 atoms, 32 k-points, 1 k-point for the optics, 42 empty bands): 35 s on 16 vCPUs (Intel Xeon).", "Together these used 52 vCPU-minutes."]}}